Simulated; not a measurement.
{"material": "amorphous SiO₂", "defect": "Br in place of O", "method": "These results are calculated by density functional theory, in the hybrid HSE06 unless a key names another functional. The film is modelled by 6 periodic cells, with no surface, which were chosen from 12 for a low energy, a wide gap and few dangling bonds. First the learned potential PET-MAD-S 1.6 quenched them from the melt at about 80 K/ps, with springs to keep hot anions from pairing. r²SCAN then aged each by keeping whichever of over 100 local disturbances lowered it, and r²SCAN+rVV10 relaxed it to zero stress. Plain r²SCAN then relaxed its atoms once more. Each site is a random O atom of a cell. The film only relaxes about the defect, and isn't melted or annealed with it, so an impurity that was there during growth may be bonded otherwise. Our plane-wave PAW DFT code relaxed each charge at fixed volume and spin, first in r²SCAN (500 eV) from distorted starts and from the neighbouring charges' structures, and then in HSE06 (450 eV) from the best of those, at the k-point (¼, ¼, ¼), with Γ too for the band edges. Spin–orbit coupling and zero-point motion are left out. Charged cells have Kumagai and Oba's correction, and vertical levels that of Gake et al., both in our own code, with the film's dielectric constants from perturbation theory in r²SCAN, at Γ in one to three of its cells.", "known_error": "In our tests, mostly on vacancies, H and main-group guests in oxides and nitrides, a site's thermodynamic level in HSE06 moved by 0.05 eV in VASP at the same structures (root mean square), by 0.2 in a cell four times as large, and by 0.2 with 60% more starts, which moved a mean of six sites by 0.1. Most hardly moved, and a few by 1 eV or more. Those starts moved HSE06's vertical levels by 0.4 eV, and formation energies in both HSE06 and r²SCAN by 0.2, apart from two sites in Si₃N₄. Where we compared them, HSE06's gaps of such cells lay from about 1.5 eV under measured ones (SiO₂ and AlN) to about 1 over (Nb₂O₅), so whether a level near an edge is in a real film's gap isn't settled.", "check_against_measurements": "In HSE06, eleven vertical levels in amorphous oxides were 0.9 eV from measured absorption, photoemission and detrapping energies (root mean square), which misses our bar of 0.6, though an absorption also has the attraction that these leave out. The error in a change was 1.2 eV, against 2.1 for predicting none. HSE06's thermodynamic levels in two silicate glasses failed against redox potentials in melts: under 80% of pairs were in order, and changes were worse than predicting none. A melt compensates each charge and these cells don't, and the errors follow the defect's charge, by about 1 eV for each unit.", "warnings": ["Some of these results are doubtful; see the notes after them."], "definitions": "A level is the Fermi level at which two relaxed charges are equal in energy, whatever barrier lies between them. A vertical level keeps the atoms of its first charge, and has no attraction between electron and hole. Each method's edges are its own highest filled and lowest empty levels of the same cell with nothing added. They can be tail states, and they and the film's own traps can lie on the miscoordinated atoms that a fast quench leaves. U is the level at which a charge gains an electron less that at which it loses one. It is given only at sites where every carrier is on or beside the defect, so its mean needn't be the difference of the mean levels. A carrier counts as spread if under about half of it lies in a sphere of 15 atoms' volume. So small a cell can't hold a shallow, hydrogen-like state. A state with no unpaired electron is spin-restricted. Each method has its own state of each charge, which is the lowest that it found, except that one with a spread carrier has to be 0.7 eV lower to count, and one with a carrier trapped elsewhere 0.5 eV. Charges that weren't tried can be lower, as the film itself can trap further carriers. A bond is any contact within 0.45 Å of the covalent radii's sum that no third atom bridges at over 80°. Formation energies have the Fermi level at the method's own valence edge, and exchange atoms with solid Br₂ and O₂ molecules. They leave out what the glass itself gained, where undoing the defect shows a gain.", "charges_tried": ["+1", "0", "−1"], "sites": 6, "levels": [{"charges": "+1/0", "above_valence_edge_in_hse06_ev": {"mean": 5.08, "standard_deviation": 0.24, "sites": 6}, "below_conduction_edge_in_hse06_ev": {"mean": 2.41, "standard_deviation": 0.23, "sites": 6}, "above_valence_edge_by_site_in_hse06_ev": [5.3, 5.14, 4.85, 5.39, 5.0, 4.81], "above_valence_edge_where_all_carriers_are_on_or_beside_the_defect_in_hse06_ev": {"mean": 5.3, "sites": 1}, "above_valence_edge_in_r2scan_ev": {"mean": 4.1, "standard_deviation": 0.24, "sites": 6}, "notes_on_hse06": ["At 5 of the 6 sites a carrier lies mainly on the film's atoms beyond the defect's first neighbours at charge 0, in a trap that the film has anyway or that the defect made.", "At 1 of the 6 sites the spin changes on the atoms beside the Br, and hardly on the Br itself."]}, {"charges": "0/−1", "above_valence_edge_in_hse06_ev": {"mean": 5.16, "standard_deviation": 0.74, "sites": 6}, "below_conduction_edge_in_hse06_ev": {"mean": 2.33, "standard_deviation": 0.76, "sites": 6}, "above_valence_edge_by_site_in_hse06_ev": [4.01, 5.81, 5.68, 5.79, 5.07, 4.59], "above_valence_edge_in_r2scan_ev": {"mean": 4.31, "standard_deviation": 0.77, "sites": 6}, "notes_on_hse06": ["At 3 of the 6 sites a carrier lies mainly on the film's atoms beyond the defect's first neighbours at charge 0 and −1, in a trap that the film has anyway or that the defect made.", "At 2 of the 6 sites a carrier lies mainly on the film's atoms beyond the defect's first neighbours at charge 0, in a trap that the film has anyway or that the defect made.", "At 1 of the 6 sites a carrier lies mainly on the film's atoms beyond the defect's first neighbours at charge −1, in a trap that the film has anyway or that the defect made."]}, {"charges": "+1/−1", "above_valence_edge_in_hse06_ev": {"mean": 5.12, "standard_deviation": 0.39, "sites": 6}, "below_conduction_edge_in_hse06_ev": {"mean": 2.37, "standard_deviation": 0.41, "sites": 6}, "above_valence_edge_by_site_in_hse06_ev": [4.66, 5.48, 5.27, 5.59, 5.03, 4.7], "above_valence_edge_where_all_carriers_are_on_or_beside_the_defect_in_hse06_ev": {"mean": 5.31, "standard_deviation": 0.4, "sites": 2}, "above_valence_edge_in_r2scan_ev": {"mean": 4.21, "standard_deviation": 0.41, "sites": 6}, "notes_on_hse06": ["At 4 of the 6 sites a carrier lies mainly on the film's atoms beyond the defect's first neighbours at charge −1, in a trap that the film has anyway or that the defect made."]}], "vertical_levels": [{"from_charge": "0", "to_charge": "+1", "above_valence_edge_in_hse06_ev": {"mean": 2.5, "sites": 1}, "below_conduction_edge_in_hse06_ev": {"mean": 5.06, "sites": 1}, "above_valence_edge_by_site_in_hse06_ev": [2.5, null, null, null, null, null], "notes_on_hse06": ["At 5 of the 6 sites there is no value, as a carrier lay away from the defect, the orbital nearest the gap wasn't the defect's, the changed state wasn't found on it, or a calculation failed. The mean leaves such sites out."]}, {"from_charge": "0", "to_charge": "−1", "above_valence_edge_in_hse06_ev": {"mean": 7.49, "sites": 1}, "below_conduction_edge_in_hse06_ev": {"mean": 0.07, "sites": 1}, "above_valence_edge_by_site_in_hse06_ev": [7.49, null, null, null, null, null], "notes_on_hse06": ["At 5 of the 6 sites there is no value, as a carrier lay away from the defect, the orbital nearest the gap wasn't the defect's, the changed state wasn't found on it, or a calculation failed. The mean leaves such sites out."]}, {"from_charge": "−1", "to_charge": "0", "above_valence_edge_in_hse06_ev": {"mean": 2.66, "standard_deviation": 0.17, "sites": 2}, "below_conduction_edge_in_hse06_ev": {"mean": 4.8, "standard_deviation": 0.16, "sites": 2}, "above_valence_edge_by_site_in_hse06_ev": [null, null, null, 2.78, 2.54, null], "notes_on_hse06": ["At 4 of the 6 sites there is no value, as a carrier lay away from the defect, the orbital nearest the gap wasn't the defect's, the changed state wasn't found on it, or a calculation failed. The mean leaves such sites out."]}], "states_in_hse06": [{"charge": "+1", "sites_where_it_is_the_lowest_of_the_charges_tried_somewhere_in_the_gap": 6, "sites_by_unpaired_electrons": {"0": 6}, "bonds_of_the_added_Br": {"Si": {"mean_number": 1.8, "mean_length_angstrom": 2.29}}, "formation_energy_in_r2scan_ev": {"mean": 2.13, "standard_deviation": 0.66, "sites": 6}}, {"charge": "0", "sites_by_where_its_carriers_lie": {"some trapped elsewhere in the film": 5, "on or beside the defect": 1}, "sites_where_it_is_the_lowest_of_the_charges_tried_somewhere_in_the_gap": 4, "sites_by_unpaired_electrons": {"1": 6}, "sites_by_element_with_most_spin": {"Si": 6}, "the_guests_spin_and_bonds_are_of": "the 1 of these sites with no carrier elsewhere", "spin_on_the_added_Br_where_the_state_has_unpaired_electrons": {"mean": 0.12, "sites": 1}, "bonds_of_the_added_Br": {"Si": {"mean_number": 1.0, "mean_length_angstrom": 2.21}}, "formation_energy_in_r2scan_ev": {"mean": 6.23, "standard_deviation": 0.58, "sites": 6}}, {"charge": "−1", "sites_by_where_its_carriers_lie": {"some trapped elsewhere in the film": 4, "on or beside the defect": 2}, "sites_where_it_is_the_lowest_of_the_charges_tried_somewhere_in_the_gap": 6, "sites_by_unpaired_electrons": {"0": 6}, "the_guests_spin_and_bonds_are_of": "the 2 of these sites with no carrier elsewhere", "bonds_of_the_added_Br": {"Si": {"mean_number": 1.0, "mean_length_angstrom": 2.58}}, "formation_energy_in_r2scan_ev": {"mean": 10.55, "standard_deviation": 0.7, "sites": 6}}], "film": {"cells": 6, "atoms_in_a_cell": {"O": 72, "Si": 36}, "atoms_of_all_its_cells_by_number_of_bonds_in_r2scan": {"O": {"2": 432}, "Si": {"4": 216}}, "density_in_r2scan_rvv10_g_per_cm3": 2.26, "static_dielectric_constant_in_r2scan": 3.8, "electronic_dielectric_constant_in_r2scan": 2.14, "gap_in_hse06_ev": 7.49, "gap_in_r2scan_ev": 6.37, "cells_found_to_trap_one_hole_stably_with_nothing_added_in_hse06": "2 of 6", "cells_found_to_trap_one_electron_stably_with_nothing_added_in_hse06": "1 of 6"}, "notes_on_the_results": {"warnings": ["HSE06 often shares a hole between two O in silica, as at five of our six sites of Al there, where spin resonance finds it on one."]}, "run_times": ["a batch of r²SCAN relaxations in our DFT code, 89 runs (108 atoms): 15 to 968 s each on 16 vCPUs (AMD EPYC, Intel Xeon).", "a batch of r²SCAN single points in our DFT code, 6 runs (108 atoms): 9 to 12 s each on 16 vCPUs (AMD EPYC).", "a batch of HSE06 relaxations in our DFT code, 32 runs (2 to 108 atoms): 22 to 1,033 s each on 16 vCPUs (AMD EPYC).", "a batch of HSE06 single points in our DFT code, 10 runs (108 atoms): 28 to 375 s each on 16 vCPUs (AMD EPYC)."]}